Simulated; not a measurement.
{"formula": "AlAsO3", "space_group": "R-3", "property": "Seebeck coefficient against doping and temperature", "of": {"carriers": "electrons"}, "method": {"name": "Boltzmann equation at a constant relaxation time, on r²SCAN's bands with spin–orbit coupling and without rVV10", "program": "The DFT code and BoltzTraP2 26.3.1", "known_error": "In our only tests with gaps over 1 eV in r²SCAN, on three oxides and TiCoSb, whose gaps reach 2.2 eV, it fell short of all 14 measured coefficients, typically by a third."}, "notes": ["BoltzTraP2 interpolated the bands from 266 k-points that symmetry leaves distinct, and misses further points near the edges by about 1 meV.", "Each mass is that of one parabolic band with as many electrons and the same conductivity or Seebeck coefficient.", "The values without an axis are for grains of all orientations side by side.", "While one sign of carrier conducts, the coefficient depends on how the relaxation time changes with energy, and not on its length. The second set of values has scattering in proportion to the density of states, which in doped crystals missed measurements by more, nearly always falling short, and sometimes had the wrong sign.", "Doping only moves the Fermi level in the static crystal's bands, which is crude at 10²¹ per cm³. Phonon drag and polarons are left out, and whether the crystal can be so doped or so heated isn't calculated.", "The remaining notes are on the crystal's structure and ground state.", "The gap in r²SCAN+rVV10 is typically 20 to 30% too narrow, by our tests."], "caution": "Some of these results are doubtful; see the notes after them.", "values": {"net_doping_per_cm3": [1e+18, 1e+19, 1e+20, 1e+21], "seebeck_coefficient_microvolt_per_K": {"300 K": [-690, -492, -294, -107], "600 K": [-753, -555, -357, -160], "900 K": [-786, -588, -390, -191]}, "seebeck_coefficient_with_scattering_by_density_of_states_microvolt_per_K": {"300 K": [-667, -469, -275, -100], "600 K": [-740, -542, -344, -151], "900 K": [-775, -577, -378, -181]}, "seebeck_coefficient_by_axis_microvolt_per_K": {"a": {"300 K": [-691, -492, -295, -107], "600 K": [-753, -554, -356, -159], "900 K": [-784, -586, -388, -189]}, "c": {"300 K": [-687, -489, -292, -107], "600 K": [-756, -557, -359, -166], "900 K": [-794, -596, -398, -202]}}, "conductivity_over_relaxation_time_1e18_per_ohm_m_s": {"300 K": [0.019, 0.19, 1.9, 18], "600 K": [0.018, 0.18, 1.8, 17], "900 K": [0.017, 0.17, 1.7, 16]}, "conductivity_over_relaxation_time_by_axis_1e18_per_ohm_m_s": {"a": {"300 K": [0.023, 0.23, 2.3, 22], "600 K": [0.022, 0.22, 2.2, 21], "900 K": [0.02, 0.2, 2.0, 20]}, "c": {"300 K": [0.011, 0.11, 1.0, 9.9], "600 K": [0.01, 0.1, 0.99, 9.7], "900 K": [0.0096, 0.096, 0.96, 9.4]}}, "fermi_level_above_the_conduction_band_bottom_eV": {"300 K": [-0.15, -0.09, -0.02, 0.06], "600 K": [-0.34, -0.22, -0.1, 0.05], "900 K": [-0.55, -0.37, -0.19, 0.01]}, "conductivity_mass_in_electron_masses": {"300 K": [1.5, 1.5, 1.5, 1.6], "600 K": [1.6, 1.6, 1.6, 1.6], "900 K": [1.7, 1.7, 1.7, 1.7]}, "seebeck_mass_in_electron_masses": {"300 K": [4.6, 4.6, 4.5, 3.9], "600 K": [3.7, 3.7, 3.7, 3.4], "900 K": [3.2, 3.2, 3.2, 3.0]}, "highest_power_factor_over_relaxation_time_1e10_W_per_m_K2_s": {"300 K": 24, "600 K": 45, "900 K": 60}, "doping_at_that_power_factor_per_cm3": {"300 K": 5e+20, "600 K": 9e+20, "900 K": 1e+21}, "seebeck_coefficient_at_that_power_factor_microvolt_per_K": {"300 K": -166, "600 K": -173, "900 K": -191}, "gap_of_these_bands_eV": 4.29}, "structure": {"cell": {"a": 4.748, "c": 18.953}, "sites": [["Al", "6c", 0, 0, 0.1668], ["As", "6c", 0, 0, 0.4013], ["O", "18f", 0.0004, 0.3375, 0.5548]], "relaxed_in": "r²SCAN+rVV10", "starting_structure": "a calculated one from the Alexandria database"}, "ground_state": {"method": "r²SCAN+rVV10", "program": "dft", "energy_above_hull_meV_per_atom": 1, "magnetic_order": "none"}, "notes_on_the_results": {"notes": ["The bands have a gap of 4.29 eV, against a gap of 4.29 eV without spin–orbit coupling.", "Within 0.3 eV of their bottom, the conduction bands have minima at a point near k = (0.32, 0.25, 0.42) (6 valleys). Here k is in the reciprocal axes of the conventional cell. Valleys with a barrier of under 15 meV between them count as one.", "The highest power factor is sought among the dopings of 10¹⁷ to 10²¹ per cm³ that give the coefficient the carriers' own sign, and leave the Fermi level within 0.5 eV of the gap. At 900 K it is still rising at one of those limits."]}, "run_times": {"this_property": ["r²SCAN single point, 2 runs (10 atoms): 5 s (81 k-points) and 9 s (320 k-points) on 4 vCPUs (AMD EPYC).", "r²SCAN single point with band energies, 3 runs (10 atoms, 81 k-points): from 7 s (bands at 33 k-points) to 11 s (bands at 99 k-points) on 4 vCPUs (AMD EPYC), summing to 25 s.", "r²SCAN+SOC single point with band energies, 2 runs (10 atoms, 81 k-points): 8 s (bands at 56 k-points) and 31 s (bands at 250 k-points) on 16 vCPUs (AMD EPYC).", "BoltzTraP2, band interpolation and Boltzmann transport (10 atoms, 5 bands, 266 irreducible k-points): 4 s on 4 vCPUs (Intel Xeon).", "BoltzTraP2, band interpolation and search for valleys (10 atoms, 5 bands, 266 irreducible k-points): 2 s on 4 vCPUs (Intel Xeon).", "Together these used 13 vCPU-minutes."]}}